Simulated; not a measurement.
{"formula": "K4Ac3PuS8", "space_group": "R-3m", "property": "orbital make-up of the electronic states", "method": {"name": "r²SCAN+rVV10, with Löwdin's projections of the states", "program": "our DFT code", "known_error": "In our tests on 61 crystals, our DFT code and VASP agreed within 0.05 eV on a centre and 1 point on a share nine times in ten, but another choice of orbitals often changes a share by 10 to 60% of itself, and typically moves a centre by 0.1 eV, or by 0.3 for an early metal's d and 0.7 for a metal's p."}, "notes": ["Our DFT code projects the states on free atoms' orbitals, made orthogonal by Löwdin's method, and our own script averages over energy, so counts and shares are approximate.", "A shell's centre is the mean energy of the middle 80% of its filled states, over all its element's atoms, and its marks are the means around their 10% and 90% points. Its count includes its share of the bonds, so a formally empty shell has one too.", "Energies are from the valence-band top, and states are counted down to −12 eV, or −17 for K 3p, Ac 6d, Pu 6d and S 3p. A shell may have gaps between its marks, so its centre is a mean and needn't be a level. Weight in a distant band can pull a mark far out, and the centre too.", "In reality the 5f states of Pu are much changed by spin–orbit coupling and by correlation, which are left out, so their figures are only a rough guide.", "The shares of the highest filled and the lowest empty state are means over any states that are degenerate with them. Those within 0.3 eV can differ, since a flatter band nearby can outweigh that state.", "The rest of the states lies in shells that aren't named, such as most elements' outer s, or in no orbital, as between the atoms. Most metals' empty p shells aren't projected on, so their neighbours' counts and shares take in part of that weight.", "The d shells of Ac and Pu are wide enough to take in part of the neighbours' states, so their weight in the filled states can be too high.", "The f shell of Ac is empty in the free atom, so its count is mixed in from other states, and its weight in the filled states depends much on the projection.", "The remaining notes are on the crystal's structure and ground state.", "A partly filled 5f shell has several states in r²SCAN, and a calculation can end in one that is up to 0.1 eV per atom above the lowest, with another gap and another ranking of the magnetic orders.", "r²SCAN puts the filled 5f levels of plutonium too high and the empty ones too low, so the real gap may be much wider than r²SCAN's.", "With spin–orbit coupling a gap in r²SCAN+rVV10 is usually too narrow, so it needn't be nearer the real one than the gap without.", "r²SCAN+rVV10 can choose the wrong magnetic order, or give one to a crystal that really has none."], "caution": "The crystal's structure or ground state is in some doubt; see the notes after the results.", "structure": {"cell": {"a": 8.691, "c": 21.826}, "sites": [["K", "3a", 0, 0, 0], ["K", "9e", 0.5, 0, 0], ["Ac", "9d", 0.5, 0, 0.5], ["Pu", "3b", 0, 0, 0.5], ["S", "6c", 0, 0, 0.2404], ["S", "18h", 0.1603, 0.8397, 0.5711]], "relaxed_in": "r²SCAN+rVV10", "starting_structure": "a calculated one from the Alexandria database"}, "values": {"filled_shells": {"K 3p": {"electrons_per_atom": 6.0, "centre_eV": -13.79, "lower_mark_eV": -14.2, "upper_mark_eV": -13.6}, "Ac 6d": {"electrons_per_atom": 1.8, "centre_eV": null, "lower_mark_eV": null, "upper_mark_eV": -2.1}, "Ac 5f": {"electrons_per_atom": 0.5, "centre_eV": -2.99, "lower_mark_eV": -10.9, "upper_mark_eV": -1.6}, "Pu 6d": {"electrons_per_atom": 1.9, "centre_eV": null, "lower_mark_eV": null, "upper_mark_eV": -2.1}, "Pu 5f": {"electrons_per_atom": 5.3, "centre_eV": -0.59, "lower_mark_eV": -2.0, "upper_mark_eV": 0.0}, "S 3p": {"electrons_per_atom": 4.8, "centre_eV": -2.34, "lower_mark_eV": -3.3, "upper_mark_eV": -1.6}}, "shares_within_0.3_eV_of_the_valence_band_top_percent": {"Pu 5f": 93, "S 3p": 5, "Ac 6d": 1, "the rest": 1}, "shares_within_0.3_eV_of_the_conduction_band_bottom_percent": {"Pu 5f": 89, "S 3p": 6, "Ac 6d": 2, "Ac 5f": 1, "the rest": 2}, "shares_of_the_highest_filled_state_percent": {"Pu 5f": 96, "S 3p": 3}, "shares_of_the_lowest_empty_state_percent": {"Pu 5f": 91, "Ac 6d": 5, "S 3p": 2, "the rest": 2}, "other_spins_edge_below_the_valence_band_top_eV": 1.49, "other_spins_edge_above_the_conduction_band_bottom_eV": 0.71, "top_and_bottom_have_opposite_spins": false}, "ground_state": {"method": "r²SCAN+rVV10", "program": "our DFT code", "energy_above_hull_meV_per_atom": 11, "magnetic_order": "ferromagnetic", "kind_of_order_is_decided_in_this_method": false}, "notes_on_the_results": {"notes": ["Part of Ac 6d lies far down, among the s bands, which pull its lower mark down to −12.3 eV, and can pull its centre too, which comes out at −4.19 eV, so neither is given as a value.", "Part of Pu 6d lies far down, among the s bands, which pull its lower mark down to −12.6 eV, and can pull its centre too, which comes out at −4.57 eV, so neither is given as a value.", "The highest energy at which K 3p holds most of the states is −13.59 eV, and the next band begins 1.05 eV above that.", "The remaining notes are on the crystal's structure and ground state.", "The ground state's moments on plutonium are the spins alone, without the orbital moments that spin–orbit coupling brings. The real moments on plutonium, and their order, may be quite different, or they may vanish.", "The magnetic order is undecided, since the lowest states are too close to rank with confidence."]}, "run_times": {"this_property": ["Our DFT code, r²SCAN+rVV10 single point with density of states (16 atoms, 4×4×4 k-mesh, 8×8×8 k-mesh for the density of states, spin-polarised): 2.1 min on 16 vCPUs (AMD EPYC)."]}}